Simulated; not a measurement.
{"film": "amorphous GeO₂", "guest": "Ta", "method": "Plane-wave PAW DFT in our DFT code, at Γ, in fixed periodic cells with one added atom of the guest. Many starts were proposed by a learned potential, and r²SCAN found every structure here, with a cutoff of 330 eV, coarse grids and a held total spin. Energies are single points at those structures, with a free spin and the program's search for lower electronic states, in r²SCAN, r²SCAN+rVV10 and PBEsol at 570 eV, and in HSE06 and DD-PBE0 at 510 eV. (The cutoffs are smooth, and the program's warnings quote their upper ends, 10% higher.) Another method may prefer another site, spin or path than r²SCAN's. DD-PBE0 is PBE0 with 1/ε∞ of exact exchange, here 0.4. A full shell with a wide gap was tested for a magnetic state only in r²SCAN. There is no spin–orbit coupling, and no thermal or zero-point term. A cell's highest filled and lowest empty Kohn–Sham levels are given where they lie at the guest, shifted for its images, which can put them outside the gap.", "cells": "The film is modelled by 6 periodic cells, with no surface, which were chosen from 11 for a low energy and a wide gap. First the learned potential PET-MAD-S 1.6 quenched them from the melt at a median rate of about 60 K/ps, with springs to keep hot anions from pairing. r²SCAN, in an earlier build of our DFT code, then aged each by keeping whichever of over 100 local disturbances lowered it, and r²SCAN+rVV10 relaxed it to zero stress. This record uses 2 of them.", "check_against_measurements": "We found no measured energy of solution or charge level to check these against. Ten ions' bonds in silica, two silicate glasses and As₂Se₃ were a mean of 3.7% from those in X-ray absorption, and mostly too long, which missed our mark of 3%. The measured ions have compensating charges nearby, which these lack, and six are in a glass of another composition.", "known_errors": "Cells scatter by a median 0.14 eV, and in 10 trials another seed's first search moved the stablest energy by a mean of 0.15 eV (each about 6% of a typical one), and at worst by 0.65 eV. In cells four times as large, 9 energies at charge +1 moved by a mean of 0.02 eV (about 1%), 16 at +2 by 0.10 eV (2%), and 10 at higher charges by 0.25 eV (5%), and at worst by 0.53 eV. About a tenth of charged sites have a potential that is centred away from the guest, and can be further off. VASP's r²SCAN, at the same structures, differed from 21 energies of solution by a mean of 0.04 eV (1.5%). A search twice as hard found a site over 0.1 eV lower for 16 of 81 charges, and ended that much higher for 3. Real films have rarer and deeper sites, and other defects, than a few small cells do, and their density may differ.", "film_alone": {"atoms_in_a_cell": {"Ge": 36, "O": 72}, "density_g_per_cm3": 3.45, "r²SCAN_permittivity_at_Γ_as_a_median_of_three_cells": {"static": 5.12, "optical": 2.5}, "gap_at_Γ_eV": {"r²SCAN": 4.08, "r²SCAN+rVV10": 4.04, "PBEsol": 3.39, "HSE06": 5.33, "DD-PBE0": 7.73}}, "definitions": "An energy of solution is that of moving one atom from its own crystal (bcc Ta, relaxed in each semilocal method on a dense mesh), or from the vacuum, to the lowest site found in a cell. Any electrons go to or from the middle of that method's gap. A real contact sets another Fermi level, and each eV higher adds the charge × 1 eV, so a negative energy needn't mean that the metal dissolves. A charge is the whole cell's, and needn't be the guest's oxidation state. Its images are corrected by Kumagai and Oba's scheme. Charges from 0 to +3 were tried. A learned potential relaxed over 100 starts in a cell, in its voids and its bonds, and at each charge r²SCAN relaxed the lowest few and some others. The guest replaces no atom, so a slow reaction with the film could end lower. A charge has values only if r²SCAN leaves no loose electron, hole or spin in the film in at least half of the cells, though the film's own bonds may take up or give a pair of electrons. A level under 0 or over the gap lies in a band. Two of the film's atoms count as bonded up to 0.33 Å over their covalent radii's sum, unless both are Si, Ge, B or P and they share two or more N, O or C neighbours. A bond is listed as broken or made only if their distance also changes by over 0.5 Å, and a metal's contacts with metals, Si or Ge aren't listed.", "stablest_charge_at_mid-gap": {"r²SCAN": "+1", "r²SCAN+rVV10": "+1", "PBEsol": "+1", "HSE06": "+1", "DD-PBE0": "+1"}, "its_mean_energy_of_solution_eV": {"from_its_crystal": {"r²SCAN": -4.53, "r²SCAN+rVV10": -4.58, "PBEsol": -4.37}, "from_the_free_atom": {"r²SCAN": -12.45, "r²SCAN+rVV10": -12.89, "PBEsol": -13.3, "HSE06": -12.01, "DD-PBE0": -11.68}}, "references'_moments_μB": {"the_free_atom": 3.0}, "mean_charge_levels_over_the_valence_edge_eV": {"r²SCAN": {"+3/+1": 1.36}, "r²SCAN+rVV10": {"+3/+1": 1.36}, "PBEsol": {"+3/+1": 1.18}, "HSE06": {"+3/+1": 2.28}, "DD-PBE0": {"+3/+1": 3.72}}, "methods_agree_on": {"the_stablest_charge": true, "the_sign_from_its_crystal": true, "the_sign_from_the_free_atom": true}, "by_charge": {"+1": {"mean_from_its_crystal_eV": {"r²SCAN": -4.53, "r²SCAN+rVV10": -4.58, "PBEsol": -4.37}, "mean_from_the_free_atom_eV": {"r²SCAN": -12.45, "r²SCAN+rVV10": -12.89, "PBEsol": -13.3, "HSE06": -12.01, "DD-PBE0": -11.68}, "r²SCAN_lowest_sites": {"cell 1": {"from_its_crystal_eV": -4.25, "charge_correction_in_that_eV": 0.21, "film's_bonds_changed": {"broken": {"Ge–O": 7}, "made": {"Ge–O": 3}}, "neighbours_Å": "O 1.83, O 1.93, O 1.93, O 1.94, O 1.98", "guest's_Bader_charge_e": 3.01, "cell's_moment_μB": 0, "highest_filled_level": {"over_the_film's_valence_edge_eV": 0.5, "share_on_the_guest": 0.01}, "atoms_within_3.6_Å_of_the_guest_xyz": "O 0.84 1.38 -0.85; O -1.78 0.40 -0.62; O 1.44 -0.91 0.92; O 0.11 -1.39 -1.35; O -0.61 0.56 1.80; Ge -1.14 -2.46 -1.88; Ge 0.89 1.60 -2.74; Ge -2.02 1.29 2.48; O -2.05 -2.74 -0.41; Ge 2.73 -0.77 2.02; Ge -3.44 0.66 -0.15"}, "cell 2": {"from_its_crystal_eV": -4.81, "charge_correction_in_that_eV": 0.34, "film's_bonds_changed": {"broken": {"Ge–O": 5}, "made": {"Ge–O": 2}}, "neighbours_Å": "O 1.88, O 1.91, O 1.91, O 1.99, O 2.09, O 2.18", "guest's_Bader_charge_e": 3.06, "cell's_moment_μB": 0, "atoms_within_3.6_Å_of_the_guest_xyz": "O 0.36 -1.79 -0.48; O -0.34 -0.28 1.86; O 1.88 0.26 0.26; O 0.08 0.77 -1.84; O -1.97 -0.42 -0.53; O -0.75 2.03 0.27; Ge 0.57 -1.21 3.03; Ge 1.06 0.15 -3.15; Ge 0.30 -2.69 -1.99; Ge 3.03 -0.50 1.36; Ge -2.32 -1.41 -1.98; Ge -0.14 3.24 -1.28; Ge -1.64 2.57 1.71"}}}, "+3": {"mean_from_its_crystal_eV": {"r²SCAN": -3.17, "r²SCAN+rVV10": -3.26, "PBEsol": -3.33}, "mean_from_the_free_atom_eV": {"r²SCAN": -11.09, "r²SCAN+rVV10": -11.57, "PBEsol": -12.26, "HSE06": -11.24, "DD-PBE0": -11.39}, "r²SCAN_lowest_sites": {"cell 1": {"from_its_crystal_eV": -3.27, "charge_correction_in_that_eV": 2.32, "film's_bonds_changed": {"broken": {"Ge–O": 3}, "made": {"Ge–O": 3}}, "neighbours_Å": "O 1.83, O 1.84, O 1.84, O 2.03, O 2.22", "guest's_Bader_charge_e": 2.99, "cell's_moment_μB": 0, "atoms_within_3.6_Å_of_the_guest_xyz": "O 0.05 -1.37 1.21; O 1.17 -0.14 -1.40; O -1.61 -0.17 -0.87; O -0.80 1.64 0.87; O 1.65 1.19 0.89; Ge 0.62 2.54 1.52; Ge -2.77 2.00 0.42; Ge 1.74 0.65 -2.90; Ge 2.91 0.39 1.94; Ge -2.83 -0.89 -1.97; Ge 0.39 -2.87 2.14"}, "cell 2": {"from_its_crystal_eV": -3.08, "charge_correction_in_that_eV": 2.6, "film's_bonds_changed": {"broken": {"Ge–O": 4}, "made": {"Ge–O": 3}}, "neighbours_Å": "O 1.84, O 1.85, O 1.88, O 2.00, O 2.23", "guest's_Bader_charge_e": 2.97, "cell's_moment_μB": 0, "atoms_within_3.6_Å_of_the_guest_xyz": "O 1.29 1.31 0.00; O -1.52 0.53 -0.90; O -0.82 -0.24 1.67; O 0.36 -1.96 -0.05; O 0.97 -0.55 -1.94; Ge 1.50 -2.22 -1.43; O -1.22 2.76 1.00; Ge -3.21 0.00 -0.61; O -2.54 -1.89 -0.96; Ge -2.39 -0.93 2.16; Ge 1.79 2.65 -1.16; Ge 1.29 0.60 -3.31"}}}}, "charges_with_no_value": {"0": "In r²SCAN an electron lies in the film, away from the guest, in most or all of the cells.", "+2": "In r²SCAN much of the spin lies in the film, away from the guest, in most or all of the cells."}, "doubts": ["The cells are too small for a higher charge, which may be stabler."], "run_times": ["the guest's starting places, by geometry alone, 2 runs: 7 to 8 s each on 4 vCPUs (AMD EPYC 9755).", "relaxations with a learned potential, and not DFT, 16 runs (109 atoms): 4 to 29 s each on one shared H100.", "relaxations at each charge, in r²SCAN at the searches' cutoff, in our DFT code, 2 runs (109 atoms): 127 to 133 s each on one H100.", "single points in r²SCAN, then r²SCAN+rVV10, then PBEsol, with the search for lower states, in our DFT code, 6 runs (108 to 109 atoms): 54 to 329 s each on 8 vCPUs (AMD EPYC, AMD EPYC 9755).", "single points in HSE06, then DD-PBE0, with the search for lower states, in our DFT code, 2 runs (108 atoms): 15 s each on one H200.", "relaxations at each charge, in r²SCAN at the searches' cutoff, in our DFT code, 2 runs (109 atoms): 530 to 551 s each on 4 vCPUs (AMD EPYC 9755).", "single points in HSE06, then DD-PBE0, with the search for lower states, in our DFT code, 4 runs (109 atoms): 31 to 46 s each on one H100.", "relaxations of the film with the guest taken out, in r²SCAN at the searches' cutoff, in our DFT code, 2 runs (108 atoms): 1,116 to 1,465 s each on 4 vCPUs (AMD EPYC 9755).", "single points in r²SCAN, with the search for lower states, in our DFT code, 2 runs (108 atoms): 125 to 163 s each on 8 vCPUs (AMD EPYC 9755).", "the free atom in r²SCAN, in our DFT code (1 atoms): 185 s on 8 vCPUs (Intel Xeon).", "the free atom in r²SCAN+rVV10, in our DFT code (1 atoms): 312 s on 8 vCPUs (Intel Xeon).", "the free atom in PBEsol, in our DFT code (1 atoms): 91 s on 8 vCPUs (AMD EPYC).", "the free atom in HSE06, in our DFT code (1 atoms): 146 s on 8 vCPUs (AMD EPYC).", "the free atom in DD-PBE0, in our DFT code (1 atoms): 417 s on 8 vCPUs (AMD EPYC 9755).", "the guest's own crystal, relaxed in r²SCAN, in our DFT code (1 atoms): 25 s on 8 vCPUs (Intel Xeon).", "the guest's own crystal, relaxed in r²SCAN+rVV10, in our DFT code (1 atoms): 25 s on 8 vCPUs (Intel Xeon).", "the guest's own crystal, relaxed in PBEsol, in our DFT code (1 atoms): 19 s on 8 vCPUs (AMD EPYC)."]}